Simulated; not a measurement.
{"formula": "Ti5MnFe4", "space_group": "P4/mmm", "property": "electric field gradients and quadrupole couplings", "method": {"name": "r²SCAN", "program": "dft", "known_error": "In our tests on 74 crystals, none a known magnet or with a U, 83 quadrupole couplings lay typically 10% from the measured ones, but small ones can be far off, and in four salts with nearly degenerate d orbitals Fe's Mössbauer splittings were mostly 1.6 to 3 times too large."}, "notes": ["The gradients are for atoms at rest. Vzz is the tensor's principal value of largest size. A coupling is the size of eQVzz/h, for the isotope's tabulated quadrupole moment Q (Stone, IAEA, INDC(NDS)-0833, 2021). A site's number counts its element's sites in the structure's order.", "The gradients are those of the magnetic state, whose order, uneven filling of the orbitals or slight distortion can give a site a gradient or an asymmetry that the structure's symmetry forbids. Where it makes a site's atoms differ, the largest is given. An NQR line leaves out the hyperfine field of that order, which would split it.", "The remaining notes are on the crystal's structure and ground state.", "r²SCAN puts the magnetic metals Cr, Fe and Co too low in energy beside many of their compounds, so one that has been made can seem unstable, most of all where that element is among its competing phases.", "r²SCAN can give a metal moments that are too large, or that the real one lacks, and can choose the wrong order."], "caution": "The crystal's structure or ground state is in some doubt; see the notes after the results.", "values": {"sites": {"Ti1": {"Vzz_1e21_V_per_m2": 0.08, "asymmetry": 0.0, "isotope": "49Ti", "quadrupole_coupling_size_MHz": 0.474, "highest_NQR_line_MHz": 0.102}, "Ti2": {"Vzz_1e21_V_per_m2": 0.11, "asymmetry": 0.0, "isotope": "49Ti", "quadrupole_coupling_size_MHz": 0.636, "highest_NQR_line_MHz": 0.136}, "Ti3": {"Vzz_1e21_V_per_m2": -0.18, "asymmetry": 0.0, "isotope": "49Ti", "quadrupole_coupling_size_MHz": 1.08, "highest_NQR_line_MHz": 0.232}, "Mn": {"Vzz_1e21_V_per_m2": 1.96, "asymmetry": 0.0, "Vzz_axis": "along c", "isotope": "55Mn", "quadrupole_coupling_size_MHz": 15.6, "highest_NQR_line_MHz": 4.69}, "Fe1": {"Vzz_1e21_V_per_m2": -0.35, "asymmetry": 0.0}, "Fe2": {"Vzz_1e21_V_per_m2": -0.44, "asymmetry": 0.0}}}, "structure": {"cell": {"a": 2.942, "c": 14.763}, "sites": [["Ti", "1a", 0, 0, 0], ["Ti", "2g", 0, 0, 0.1996], ["Ti", "2g", 0, 0, 0.3992], ["Mn", "1d", 0.5, 0.5, 0.5], ["Fe", "2h", 0.5, 0.5, 0.099], ["Fe", "2h", 0.5, 0.5, 0.297]], "relaxed_in": "r²SCAN", "starting_structure": "a calculated one from the Open Quantum Materials Database"}, "ground_state": {"method": "r²SCAN", "program": "dft", "energy_above_hull_meV_per_atom": 7, "magnetic_order": "ferromagnetic", "kind_of_order_is_decided_in_this_method": false}, "notes_on_the_results": {"notes": ["By Löwdin's projections, Mn's d orbitals hold 6.01 electrons, and dxy + dx²−y² − (dxz + dyz)/2 − dz² is +0.02, with z along the axis of Vzz. These counts move charge from anions to cations, so they compare only between sites with like neighbours, and to about 0.03 electron. A positive imbalance makes Vzz more positive, but uneven p orbitals, which aren't counted, often outweigh it.", "At Ti1, Ti2, Ti3, Fe1 and Fe2, a coarser mesh of k-points may change the gradient by up to a quarter, or by 0.04 × 10²¹ V/m² where it is small.", "The remaining notes are on the crystal's structure and ground state.", "The magnetic order is undecided, since the lowest states are too close to rank with confidence."]}, "run_times": {"this_property": ["r²SCAN single point with electric field gradients, 2 runs (10 atoms, spin-polarised): 76 s (1,350 k-points) and 2.6 min (3,136 k-points) on 16 vCPUs (AMD EPYC).", "r²SCAN single point (10 atoms, 676 k-points, spin-polarised): 2.8 min on 4 vCPUs (AMD EPYC).", "Together these used 73 vCPU-minutes."]}}